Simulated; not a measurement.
{"material": "A free film of θ (C2/m) Al2O3 with (001) faces, 6 layers of cations thick, at -2% biaxial strain, bare", "series": ["A free film of θ (C2/m) Al2O3 with (001) faces, 6 layers of cations thick, bare. What changes is the strain."], "method": "Plane-wave PAW DFT in VASP 6.6.1, with static nuclei and a 600 eV cutoff, on a neutral periodic film of Al12O18 with 14 Å of vacuum and a dipole correction. It was cut from the crystal's r²SCAN+rVV10 structure (indexed on a cell of 11.771, 2.904 and 5.610 Å at 90.0°, 104.0° and 90.0°), with a face of 2.846 × 5.941 Å at 76.1°. Energies are on a 4×2 k-mesh that is shifted off Γ. Levels are on a 4×2 one with Γ, which can miss a band's edge, and so are HSE06's energies, as differences from r²SCAN+rVV10's. One-shot HSE06 is HSE06's energy and levels on r²SCAN+rVV10's orbitals, without self-consistency. There is no vibrational energy, substrate or electrode. The learned potential PET-MAD, with an electrostatic term of ours, relaxed 240 arrangements of a face on 2 cuts of the crystal, with the inside held, and then 38 whole films. It also relaxed 16 starts made from the forms that like films take at another thickness or strain, in a smaller cell or in a like compound. With steps from PET-MAD, r²SCAN+rVV10 relaxed 5 structures, and this is the lowest that keeps the phase. The others ended +0.50, +0.68, +0.84 and +0.93 eV from it. No larger cell was searched, and no other phase unless this film or a like one fell into it. Every atom was free, with no symmetry. The other functionals' values are single points on that structure and on its crystal's. By our own marks, a film keeps its phase if at most a twentieth of its middle layers' bonds break, as few are new, and as vectors they lie within 0.35 Å of the crystal's on average. A bond that moves by over 1.2 Å counts as broken.", "known_errors": ["r²SCAN+rVV10's bare surface energies, as means over Wulff shapes, against 17 measured on oxides, nearly all by calorimetry on powders: 28% off on average (our mark is 25%), and 7 are too large in size; the changes between them are 79% off (mark 50%), and 37 of 49 go the right way. This missed our marks. The measurements disagree too: monoclinic ZrO2 has 3.45 J/m² by its heat of solution (Radha et al., 2009), and 1.93 by that of adsorbing water (Drazin and Castro, 2015).", "r²SCAN+rVV10's shifts of the outer atoms, against 18 from diffraction on TiO2, Al2O3, MgO and ZnO: 64% off on average (our mark is 40%), and 12 are too large in size; 16 of 18 have the right sign. This missed our marks.", "The crystals' ionisation energies in HSE06, one-shot or self-consistent, against 9 from photoemission on oxides and GaN: 7% off on average (our mark is 10%), and 3 are too large in size; the changes between them are 71% off (mark 50%), and 24 of 27 go the right way. This missed our marks.", "A search with twice the effort, from another seed, found a lower form, by over 0.02 J/m², in 0 of 40 bare films that keep their phase. The largest gain was 0.00 J/m², or 0% of their mean surface energy.", "The records give the forms so found, but a film with no such start may have missed as much.", "In PBEsol, Quantum ESPRESSO's energies for each area differ from VASP's by 1.1% on average, in 82 of our bare films.", "On average over the 27 of our bare Al2O3 films that had both, one-shot HSE06 differs from self-consistent HSE06 by 0.2% in the energy for each area, +0.06 eV (+0.8%) in the ionisation energy and -0.01 eV (-0.2%) in the gap."], "thickness_at_the_crystal's_density_nm": 1.65, "r²SCAN+rVV10_phase": "Of the 28 bonds that its middle has as cut, it has broken 0, and it has made 0 new. As vectors they lie 0.07 Å from the crystal's. The coordination there is 4.9. So it keeps its phase.", "energies": {"about": "The film's energy over that of its crystal under the same strain, for the area of its two faces, so it's their mean.", "surface_energy_J_per_m2": {"r²SCAN+rVV10": 2.111, "r²SCAN": 1.886, "PBEsol": 1.855, "LDA": 2.052, "one-shot HSE06": 1.738, "HSE06": 1.734, "spread_as_percent_of_the_main_value": 18}, "the_compound's_usual_phase": "α (corundum, R-3c)", "the_film's_energy_over_that_phase's_crystal_meV_per_cation": {"r²SCAN+rVV10": 462.3, "r²SCAN": 406.3, "PBEsol": 445.1, "LDA": 493.9, "one-shot HSE06": 371.5, "HSE06": 370.6}, "its_own_crystal's_part_of_that_meV_per_cation": {"r²SCAN+rVV10": 101.8, "r²SCAN": 84.3, "PBEsol": 128.4, "LDA": 143.5, "one-shot HSE06": 74.8, "HSE06": 74.4}}, "r²SCAN+rVV10_stress": {"about": "The film's stress beyond its crystal's, as the mean of its two faces. It's positive where a face would shrink, and x is along the cell's first axis.", "surface_stress_N_per_m": {"xx": -5.36, "yy": 0.67, "xy": 0.0}, "the_crystal's_own_GPa": {"xx": -10.75, "yy": -6.15, "xy": 0.0}}, "levels_eV": {"the_top's_vacuum_over_the_bottom's": {"r²SCAN+rVV10": 0.0, "r²SCAN": 0.0, "PBEsol": 0.0, "LDA": 0.0, "HSE06": 0.0}, "about_the_edges": "Against the vacuum beside each face. The film's own edges are its last filled and first empty levels, wherever in the film they lie. The crystal's edges are those of the bulk, placed by the mean potential at the middle layers' cations, so they leave out surface states and confinement.", "the_film's_own_edges": {"r²SCAN+rVV10": {"top": {"ionisation_energy": 6.94, "electron_affinity": 3.23}, "bottom": {"ionisation_energy": 6.94, "electron_affinity": 3.23}, "gap": 3.72}, "one-shot HSE06": {"top": {"ionisation_energy": 7.79, "electron_affinity": 3.07}, "bottom": {"ionisation_energy": 7.8, "electron_affinity": 3.07}, "gap": 4.73}, "HSE06": {"top": {"ionisation_energy": 7.75, "electron_affinity": 3.0}, "bottom": {"ionisation_energy": 7.75, "electron_affinity": 3.0}, "gap": 4.75}}, "the_crystal's_edges": {"r²SCAN+rVV10": {"top": {"ionisation_energy": 8.66, "electron_affinity": 2.88}, "bottom": {"ionisation_energy": 8.66, "electron_affinity": 2.88}, "gap": 5.78}, "one-shot HSE06": {"top": {"ionisation_energy": 9.5, "electron_affinity": 2.72}, "bottom": {"ionisation_energy": 9.5, "electron_affinity": 2.72}, "gap": 6.78}, "HSE06": {"top": {"ionisation_energy": 9.46, "electron_affinity": 2.64}, "bottom": {"ionisation_energy": 9.46, "electron_affinity": 2.64}, "gap": 6.82}}}, "r²SCAN+rVV10_structure": {"about": "Coordinations are Hoppe's effective ones, with their weighted bond lengths. An anion's charge is Bader's, with its hydrogens'. A face's anions are those down to 1.2 Å under its outer layer of cations.", "space_group_within_0.05_A": "C2/m", "its_cut_leaves_two_like_faces": true, "the_crystal": {"coordination": 4.9, "bond_A": 1.837, "bader_charge_e": 2.5, "anions": ["4 O on 3 cations at 1.80 Å, -1.66 e", "2 O on 4 cations at 1.91 Å, -1.68 e"]}, "layers_of_cations_from_the_top": {"coordination": [3.9, 4.8, 4.9, 4.9, 4.8, 3.9], "bond_A": [1.764, 1.817, 1.836, 1.836, 1.817, 1.764], "bader_charge_e": [2.48, 2.5, 2.5, 2.5, 2.5, 2.48]}, "spacings_between_them_A": [2.856, 2.61, 2.845, 2.61, 2.856], "their_changes_from_the_crystal's_percent": [0.1, -1.6, -0.3, -1.6, 0.1], "each_face's_anions_and_any_foreign_ones_inside": {"top": ["1 O on 2 cations at 1.70 Å, -1.60 e", "2 O on 3 cations at 1.77 Å, -1.67 e"], "bottom": ["1 O on 2 cations at 1.70 Å, -1.60 e", "2 O on 3 cations at 1.77 Å, -1.67 e"]}, "cell_A": [[2.846, 0.0, 0.0], [1.423, 5.768, 0.0], [0.0, 0.0, 29.5]], "fractional_positions": {"O": "0.9309 0.1380 0.7628; 0.6486 0.7027 0.7443; 0.3106 0.3787 0.6997; 0.0287 0.9427 0.6709; 0.7009 0.5981 0.6346; 0.3945 0.2109 0.6049; 0.0622 0.8755 0.5822; 0.7532 0.4933 0.5470; 0.4414 0.1171 0.5199; 0.1343 0.7312 0.4801; 0.8224 0.3550 0.4530; 0.5134 0.9728 0.4178; 0.1812 0.6374 0.3951; 0.8747 0.2502 0.3654; 0.5470 0.9057 0.3291; 0.2650 0.4697 0.3003; 0.9270 0.1457 0.2557; 0.6447 0.7104 0.2372", "Al": "0.8040 0.3919 0.7344; 0.0573 0.8855 0.7327; 0.2787 0.4425 0.6429; 0.5452 0.9096 0.6305; 0.9108 0.1781 0.5583; 0.1685 0.6629 0.5381; 0.4072 0.1854 0.4619; 0.6648 0.6702 0.4417; 0.0304 0.9387 0.3695; 0.2969 0.4058 0.3571; 0.5183 0.9629 0.2673; 0.7715 0.4565 0.2656"}}, "notes_on_the_results": {"doubts": ["It lies on another cut of the crystal than the one that breaks the fewest bonds, on which it ended higher or left its phase. Like films may lie on either cut, and a difference between them can be mainly due to that."]}, "run_times": ["a crystal's r²SCAN+rVV10 relaxation in VASP, with steps from PET-MAD, 2 runs (10 atoms): 384 to 394 s each on 16 vCPUs (AMD EPYC, Intel Xeon).", "a search of the faces with the learned potential PET-MAD, 3 runs (30 atoms): 77 to 121 s each on 16 vCPUs (AMD EPYC, Intel Xeon).", "a film's r²SCAN+rVV10 relaxation in VASP, with steps from PET-MAD, 5 runs (30 atoms): 210 to 403 s each on 16 vCPUs (AMD EPYC, Intel Xeon).", "relaxations with the learned potential PET-MAD, 3 runs (30 atoms): 15 to 40 s each on 8 vCPUs (AMD EPYC, Intel Xeon).", "a film's single points in VASP, in r²SCAN+rVV10, r²SCAN, PBEsol and the LDA, with Bader's charges by critic2 (30 atoms): 344 s on 16 vCPUs (Intel Xeon).", "a film's one-shot HSE06 single point in VASP, after one in r²SCAN+rVV10 (30 atoms): 193 s on 16 vCPUs (Intel Xeon).", "a film's HSE06 single point in VASP, after one in r²SCAN+rVV10 (30 atoms): 334 s on 32 vCPUs (AMD EPYC).", "a crystal's single points in VASP, in r²SCAN+rVV10, r²SCAN, PBEsol and the LDA, with Bader's charges by critic2, 3 runs (10 atoms): 143 to 194 s each on 8 vCPUs (AMD EPYC, Intel Xeon).", "a crystal's one-shot HSE06 single point in VASP, after one in r²SCAN+rVV10, 4 runs (10 atoms): 70 to 212 s each on 8 vCPUs (AMD EPYC, Intel Xeon).", "a crystal's HSE06 single point in VASP, after one in r²SCAN+rVV10, 2 runs (10 atoms): 370 to 408 s each on 16 vCPUs (AMD EPYC).", "a crystal's single points in VASP, in r²SCAN+rVV10, r²SCAN, PBEsol and the LDA, with Bader's charges by critic2 (10 atoms): 132 s on 16 vCPUs (AMD EPYC).", "a crystal's HSE06 single point in VASP, after one in r²SCAN+rVV10, 2 runs (10 atoms): 512 to 780 s each on 32 vCPUs (AMD EPYC).", "a crystal's r²SCAN+rVV10 relaxation in VASP, with steps from PET-MAD (10 atoms): 409 s on 8 vCPUs (AMD EPYC)."]}